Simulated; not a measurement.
{"formula": "AlN", "space_group": "F-43m", "property": "the electronic and static permittivities, Born charges and optical vibrations at Γ", "method": {"name": "the dielectric response, starting from the crystal as relaxed in LDA", "program": "our DFT code", "run_in": "LDA", "as_run": ["Our DFT code calculated the response to a field and the vibrations at Γ by perturbation theory in LDA, for the relaxed crystal."], "by_quantity": ["birefringence: LDA, of the electrons alone, at long wavelengths; in size", "refractive index: LDA, of the electrons alone, at long wavelengths"], "in_general": "Perturbation theory gives the electronic permittivity and, except in most magnets, the Born charges. Where it can't take the ground state's functional, another stands in. Harmonic vibrations give the ions' part. Against measurements, r²SCAN's electronic permittivity was typically 5% off (HSE06's 2%), at worst 31% high or 66% low, and the top frequency 3%. Across 120 crystals, r²SCAN's static permittivity was typically 4% off below 20, and 21% above. Our DFT code gives the electrons' response and force constants. A repeat uses VASP. Our own scripts take slopes where runs give only forces or Berry phases, impose symmetry and sum rules, find the modes, and apply Gonze and Lee's formulas."}, "notes": ["Our DFT code calculated the response to a field and the vibrations at Γ by perturbation theory in LDA, for the relaxed crystal."], "structure": {"cell": {"a": 4.342}, "sites": [["Al", "4a", 0, 0, 0], ["N", "4c", 0.25, 0.25, 0.25]], "relaxed_in": "LDA", "starting_structure": "a calculated one from the Materials Cloud three-dimensional crystals database, as copied in the data set Massive Atomic Diversity"}, "values": {"electronic_permittivity": 4.54, "static_permittivity": 8.4, "refractive_index": 2.13, "birefringence": 0, "lowest_optical_vibration_at_Γ_in_cm⁻¹": 664, "highest_vibration_at_Γ_without_the_longitudinal_shift_in_cm⁻¹": 664, "highest_vibration_at_Γ_with_the_longitudinal_shift_in_cm⁻¹": 902}, "notes_on_the_results": {"notes": ["Electronic permittivity ε∞, with the ions held: 4.54. Well below the gap and above the vibrations, the mean gives a refractive index of 2.130.", "Born charges in e, as means over directions: Al +2.55, N −2.55.", "Static permittivity, with the ions free and the cell held: 8.37. The ions' part comes from the vibration at 664 cm⁻¹, whose kinetic energy is 66% N and 34% Al.", "Optical vibrations at Γ, without the longitudinal shift, in cm⁻¹: 664* (×3). Those marked * are infrared-active. With the field that a long polar wave brings, the highest frequency in any direction is 902 cm⁻¹."]}, "run_times": {"this_calculation": ["Our DFT code, LDA DFPT Γ-point phonons, permittivity and Born charges with their ground state (2 atoms, 432 k-points, 576-point k-mesh for the field's response in a reduced basis): 4 s on 4 vCPUs (Intel Xeon)."]}}